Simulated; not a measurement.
{"formula": "Mg3BN3", "space_group": "P6_3/mmc", "property": "point defect", "of": {"defect": "interstitial N"}, "method": {"name": "r²SCAN supercell at one k-point, searched from several starting structures in PBEsol, corrected for its size, and set against HSE06's band edges", "program": "VASP 6.6.1, with our DFT code for the band edges and the permittivity, and pydefect 0.10.1 for the correction", "known_error": "This sort of defect wasn't checked systematically, but donors' levels deeper than 0.1 eV were 0.4 eV from measured ones on average, and anion vacancies' 0.6 eV; formation energies were 0.5 eV off for Schottky and Frenkel pairs, nearly all in halides, and a like calculation of neutral oxygen vacancies was 0.8 eV off."}, "notes": ["Charges from +3 to −3 were calculated, in a supercell of 126 atoms whose images lie 10.6 Å apart. There, at one mean-value k-point, away from Γ, VASP relaxed 24 defect structures with PBEsol, and then, with r²SCAN, the best at each charge that the defect held. A relaxation stops, often at its first step in the second functional, once it is predicted to gain under 4 meV more in the first or 8 meV in the second, and that gain is counted. One that runs out of steps may have up to 50 meV left. The size correction (after Kumagai and Oba) uses a static permittivity of 6.3 to 13.6 by axis.", "Each charge's spin was chosen in PBEsol, at a k-point that splits degenerate levels, so a higher one may be the true one. Only its likeliest places were calculated, so a lower one may have been missed. Only the nearest neighbours are listed, so longer bonds may be left out.", "The remaining notes are on the crystal's structure and ground state.", "The gap in r²SCAN is typically 20 to 30% too narrow, by our tests."], "caution": "Some of these results are doubtful; see the notes after them.", "structure": {"cell": {"a": 3.535, "c": 16.006}, "sites": [["Mg", "2b", 0, 0, 0.25], ["Mg", "4f", "1/3", "2/3", 0.1227], ["B", "2a", 0, 0, 0], ["N", "2c", "1/3", "2/3", 0.25], ["N", "4e", 0, 0, 0.0837]], "relaxed_in": "r²SCAN", "starting_structure": "a measured one from the Crystallography Open Database"}, "values": {"stable_charges": null, "transition_levels": null, "formation_energy_with_fermi_level_at_valence_band_top_eV": null, "formation_energy_with_fermi_level_in_mid_gap_eV": null}, "ground_state": {"method": "r²SCAN", "program": "our DFT code", "energy_above_hull_meV_per_atom": 16, "magnetic_order": "none"}, "notes_on_the_results": {"notes": ["The band edges are HSE06's, by our DFT code, 2.5 eV apart. Aligned by the mean electrostatic potential, HSE06's valence-band top lies 0.60 eV below r²SCAN's, and its conduction-band bottom 0.15 eV above r²SCAN's, whose gap is 1.78 eV with the supercell's settings. Unless it is said below, a deep level stays put while those edges move, so its depth changes by that edge's shift.", "The defect's levels aren't settled, since at a charge of +2 a run didn't finish or didn't settle.", "The study goes on without counting those runs of the defect, so none of the numbers below is settled. That leaves no calculated state at a charge of +2, though one there may be stable. It may lie far lower, so any formation energy below may be far too high, and any charge beyond those that were calculated is a guess. As the Fermi level rises through the gap, the defect's charge goes from +1 to −2, then −3. (+1/−2) lies 1.64 eV above the valence-band top and 0.90 eV below the conduction-band bottom. It takes more than one electron at once (negative U), and there the charge 0 lies 0.28 eV higher and −1 lies 0.03 eV higher. (−2/−3) lies 2.37 eV above the valence-band top and 0.17 eV below the conduction-band bottom.", "At a charge of −3, it has 3 B at 1.55 Å and 1 Mg at 2.03 Å. At a charge of −2, with one unpaired electron and 51% of the atoms' spin on one N, it has 3 B at 1.56 Å and 1 Mg at 2.10 Å. At a charge of +1, with two unpaired electrons and 88% of the atoms' spin on two N, it has 1 N at 1.28 Å.", "Formation energy, not settled: 3.38 eV with the Fermi level in mid-gap (2.11 eV at the valence-band top and 1.79 eV at the conduction-band bottom), under the conditions of growth that favour the defect most, with a chemical potential, counted from the element at 0 K, of −1.03 eV for N, in equilibrium with N₂ gas at 1000 K and 1 bar. Under the conditions that favour it least, it costs 1.27 eV more. These energies put the crystal 16 meV per atom above its competing phases of other formulas, which is within the functional's error, so it is taken as level with them, which narrows the chemical potentials' range or fixes them.", "At a charge of −2 the defect can capture a hole from the valence-band top, which frees 1.61 eV. Its luminescence isn't settled, since its levels aren't, so these numbers are only for information. The atoms then move, by 8.9 amu^½ Å in mass-weighted distance, and give 0.94 eV to phonons, so the emission peaks at 0.67 eV. Of that relaxation, 0.17 eV is the correction for the cell's size, mostly for the ions' polarisation beyond it. The motion and its forces are only those within the cell. By the forces that set off that motion, the phonons' mean energy is 19 meV, and so the Huang–Rhys factor is 50. That makes the band 0.31 eV wide at half its height in the cold, and 0.53 eV at 300 K. The two states' parabolas cross 0.12 eV up, which is the classical barrier to capture without light. Any error in HSE06's gap passes into these energies. This capture is at the level (−1/−2), 1.61 eV above the valence-band top and 0.92 eV below the conduction-band bottom. That isn't among the levels above, since the state at a charge of −1 misses being stable by 0.03 eV where it comes nearest. In that state, it has 1 B at 1.43 Å, 1 N at 1.71 Å and 2 Mg at 1.98 to 2.12 Å, and one N atom has moved 1.0 Å away from it.", "At a charge of +2 at least one starting structure didn't settle, or rearranged the whole cell, and is left out. That near the conduction-band bottom, and at so high a charge, (−2/−3) may not lie in the gap at all, given the error of the correction for the cell's size.", "The remaining notes are on the crystal's structure and ground state.", "Only estimates put some other structures of this formula higher, so one may still be lower. They rest partly on a stored DFT result in our DFT code's r²SCAN+rVV10, shifted by a fit to the scale of our DFT code's r²SCAN, and partly on a structure that a learned potential relaxed, and DFT didn't."]}, "run_times": {"this_property": ["Our DFT code, r²SCAN single point (14 atoms, 98 k-points): 6 s on 4 vCPUs (AMD EPYC).", "Our DFT code, HSE06 single point (14 atoms, 98 k-points): 17 s on 16 vCPUs (AMD EPYC).", "Our DFT code, r²SCAN single point with band energies (14 atoms, 128 k-points, bands at 4 k-points): 8 s on 4 vCPUs (AMD EPYC).", "Our DFT code, r²SCAN DFPT Γ-point phonons, permittivity and Born charges with their ground state (14 atoms, 128 k-points, further k-points of its own for the field's response): 18 s on 16 vCPUs (AMD EPYC).", "pydefect, finite-size charge corrections, 28 runs: 2 to 4 s each on 4 vCPUs, summing to 78 s.", "Its runs, timed or not, include those on the perfect crystal, and any on an element, but not those behind its hull of competing phases."]}}